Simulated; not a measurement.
{"formula": "SrRuVO6", "space_group": "P3", "property": "spontaneous polarisation and its reversal", "method": {"name": "r²SCAN, with a search for a non-polar structure from which the Berry phase could be followed, at 0 K", "program": "The DFT code, with our own scripts for that search", "known_error": "The error of these figures isn't known, since our tests against measurement counted no such run."}, "notes": ["Of six far references that were found, DFT was given only the two that a learned potential, PET-OMat, chose after relaxing each itself. No value here is the potential's.", "References were sought only in the cell of the crystal's magnetic order. An antipolar order that needs a larger cell wasn't tried, and could lie far lower, even below the crystal.", "The search can miss a real ferroelectric, as in our tests it did NaNO₂, which reverses by turning its groups.", "The remaining notes are on the crystal's structure and ground state.", "A non-collinear magnetic order, of which none was calculated, may be lower.", "r²SCAN can choose the wrong magnetic order, or give one to a crystal that really has none."], "caution": "Some of these results are doubtful; see the notes after them.", "structure": {"cell": {"a": 5.094, "c": 5.345}, "sites": [["Sr", "1a", 0, 0, 0], ["Ru", "1b", "1/3", "2/3", 0.4649], ["V", "1c", "2/3", "1/3", 0.528], ["O", "3d", 0.3787, 0.3682, 0.6847], ["O", "3d", 0.3909, 0.0095, 0.2877]], "relaxed_in": "r²SCAN", "starting_structure": "a calculated one from the Alexandria database"}, "values": {"spontaneous_polarisation_μC_per_cm2": null, "switching_barrier_upper_bound_meV_per_atom": null, "polar_well_depth_upper_bound_meV_per_atom": null, "ideal_switching_field_upper_bound_MV_per_cm": null}, "ground_state": {"method": "r²SCAN", "program": "dft", "energy_above_hull_meV_per_atom": 63, "magnetic_order": "antiferromagnetic"}, "notes_on_the_results": {"notes": ["This run failed a check, so its figures are only in these notes, as calculated, and aren't given as values. The non-polar structure that was found is so distant that, without a firm path to it, it says little of the polar well.", "No polarisation or barrier is given. The reference is a non-polar structure halfway to the reversed crystal, but its moments aren't the crystal's. Each atom is taken straight to a nearby place of its kind in the reversed copy, so routes on which a group turns far, and most on which layers slide, aren't tried.", "Relaxed with its symmetry held, the reference has space group P-1, and came out 278 meV per atom above the crystal.", "With its own axes and origin, it has a = 5.197 Å, b = 7.037 Å, c = 7.038 Å, alpha = 89.12°, beta = 73.24° and gamma = 85.09°, with Sr at 2i (0.4905, 0.2377, 0.6839), Ru at 2i (0.0404, 0.2472, 0.2436), V at 1a (0, 0, 0), V at 1g (0, 0.5, 0.5), O at 2i (0.04, 0.232, 0.5233), O at 2i (0.048, 0.26, 0.9665), O at 2i (0.2416, 0.9298, 0.7544), O at 2i (0.2512, 0.5539, 0.6285), O at 2i (0.2576, 0.4528, 0.249) and O at 2i (0.2609, 0.0181, 0.1468).", "The search found only far references, which take a large shear, or a shift of over 1.2 Å for some atom or 0.56 Å as a root mean square. A real crystal may well not switch by so long a route.", "The remaining notes are on the crystal's structure and ground state.", "Without a U, the gap in r²SCAN of a compound with moments on an open d shell can be several times too narrow.", "The ground state leaves out spin–orbit coupling, which is strong on Ru, and can change or remove the moments, and with them the order and any gap."]}, "run_times": {"this_property": ["The learned potential PET-OMat, screening of polarisation-switching paths (36 atoms, 6 paths): 72 s on 4 vCPUs (AMD EPYC).", "r²SCAN relaxation, 5 runs (36 atoms, spin-polarised): from 27 s (36 k-points, 2 steps) to 94 s (18 k-points, 18 steps) on 16 vCPUs (AMD EPYC), summing to 5.7 min.", "r²SCAN single point, 2 runs (36 atoms, 90 k-points, spin-polarised): 51 to 57 s each on 16 vCPUs (AMD EPYC).", "r²SCAN single point with band energies, 3 runs (36 atoms, 90 k-points, spin-polarised): from 64 s (bands at 55 k-points) to 2.3 min (bands at 155 k-points) on 16 vCPUs (AMD EPYC), summing to 4.5 min.", "Together these used 3.3 vCPU-hours."]}}